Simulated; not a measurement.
{"formula": "PuNiAs", "space_group": "P6_3/mmc", "property": "plasma frequency and Fermi velocity", "method": {"name": "r²SCAN", "program": "The DFT code and BoltzTraP2 26.3.1", "known_error": "In our tests on 28 metals, its plasma frequencies missed the measured ones by 13% in the median and were mostly too high, most of all in the magnets Fe and FeSn, at 1.7 and 2.6 times the measured."}, "notes": ["BoltzTraP2 interpolated the bands from 392 irreducible k-points. The sums over the Fermi surface are at 300 K, without spin–orbit coupling. The plasma frequency is Drude's, unscreened. All electrons are taken to have one mean free path λ, which isn't calculated. Correlations that make electrons heavier are left out.", "In reality an actinide's 5f bands are much changed by spin–orbit coupling and by correlation, which are left out, so these figures are only a rough guide wherever those bands reach the Fermi level.", "These are the figures of the magnetic order that is given, and can change much with that order.", "The remaining notes are on the crystal's structure and ground state.", "A partly filled 5f shell has several states in r²SCAN, and a calculation can end in one that is up to 0.1 eV per atom above the lowest, with another gap and another ranking of the magnetic orders. In our tests, r²SCAN's volumes for metals with moments on plutonium ran from 6% too small to 10% too large.", "The ground state's moments on plutonium are the spins alone, without the orbital moments that spin–orbit coupling brings. The real moments on plutonium, and their order, may be quite different, and in many such metals they vanish.", "DFT can miss strong correlation in the 5f bands of plutonium, so the real states at the Fermi level may be quite different.", "r²SCAN can give a metal moments that are too large, or that the real one lacks, and can choose the wrong order."], "caution": "The crystal's structure or ground state is in some doubt; see the notes after the results.", "values": {"plasma_frequency_eV": 1.58, "rms_fermi_velocity_1e5_m_per_s": 2.52, "resistivity_times_mean_free_path_1e-16_ohm_m2": 54.9, "lowest_plasma_frequency_eV": 1.57, "highest_plasma_frequency_eV": 1.61, "resistivity_times_mean_free_path_along_best_axis_1e-16_ohm_m2": 53.4, "resistivity_times_mean_free_path_along_worst_axis_1e-16_ohm_m2": 58.2, "spin_polarisation_of_current_percent": 46}, "structure": {"cell": {"a": 4.081, "c": 7.823}, "sites": [["Pu", "2a", 0, 0, 0], ["Ni", "2c", "1/3", "2/3", 0.25], ["As", "2d", "1/3", "2/3", 0.75]], "relaxed_in": "r²SCAN", "starting_structure": "a calculated one from the Open Quantum Materials Database"}, "ground_state": {"method": "r²SCAN", "program": "dft", "energy_above_hull_meV_per_atom": 0, "magnetic_order": "ferrimagnetic"}, "notes_on_the_results": {"notes": ["The plasma frequency is 1.57 eV in the ab plane and 1.61 along c, with a root mean square of 1.58.", "The resistivity times λ is 53.4 × 10⁻¹⁶ Ω m² in the ab plane and 58.2 along c, with a harmonic mean of 54.9.", "The mean plasma frequency is 1.35 eV for the majority spin and 0.83 eV for the minority spin, which add in squares. In these sums the two spins have 0.26 and 0.03 states per eV and atom, with root-mean-square velocities of 2.27 and 4.03 × 10⁵ m/s. With one relaxation time, the current's spin polarisation is 46%, in favour of the majority spin.", "The remaining notes are on the crystal's structure and ground state.", "Learned potentials relaxed some other structures of this formula and put them higher, and DFT didn't calculate them, so one may still be lower.", "Spin–orbit coupling takes the ground state's density of states at the Fermi level from 0.36 to 1.75 per eV per atom. So large a change may come from a sharp peak, and is then unreliable."]}, "run_times": {"this_property": ["r²SCAN single point with band energies (6 atoms, 1,008 k-points, bands at 76 k-points, spin-polarised): 2.2 min on 4 vCPUs (Intel Xeon).", "r²SCAN single point with band energies, 4 runs (6 atoms, 1,008 k-points, spin-polarised): from 31 s (bands at 150 k-points) to 40 s (bands at 392 k-points) on 16 vCPUs (Intel Xeon), summing to 2.3 min.", "BoltzTraP2, band interpolation and Boltzmann transport, 3 runs (6 atoms): from 5 s (16 bands, 76 irreducible k-points) to 7 s (16 bands, 392 irreducible k-points) on 4 vCPUs (Intel Xeon), summing to 17 s.", "Together these used 47 vCPU-minutes."]}}